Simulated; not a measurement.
{"material": "amorphous Al₅₈Si₄₂ oxynitride with 50% N", "family": "silicate glasses and oxynitrides", "design": {"base": "Al", "second": "Si", "second_percent": 42, "third": null, "third_percent": 0, "fourth": null, "fourth_percent": 0, "nitrogen": 50}, "nominal_atomic_percent": {"Al": 24.49, "N": 28.89, "O": 28.89, "Si": 17.74}, "method": "One cell of this glass, which learned potentials quenched from the melt and DFT then relaxed. One cell's values scatter about the glass's. Springs kept the hot anions from pairing. So fast a quench leaves more disorder than a real glass has, and the composition may really crystallise or unmix. VASP then calculated the cells in r²SCAN+rVV10 at one k-point, without spin. A learned potential proposes how the ions follow a strain or a field, and directions in which it slides are pinned. That can leave one cell's modulus a fifth too high. The moduli are Voigt's averages, an upper bound. Neighbours are counted within 1.32 times the cation's usual distance to its three nearest anions, and their means are over the cations. The mean bond length averages each kind of bond's median. The formation energy is from the elements' crystals and molecules, with no correction. The electrons' responses are plain r²SCAN's. The spectrum is of independent electrons on a finer mesh, with the empty bands raised by HSE06's shift. Tauc's line is fitted where α is 30,000 to 200,000 per cm, and no gap is given where it ends well below the cells' lowest transitions. The index is at 633 nm, from ε∞ in a finite field, with that spectrum's dispersion.", "check_against_measurements": {"summary": "Against measurements on dense films and bulk glasses of oxides and oxynitrides, this method's mean error, and its root-mean-square error in a change, were: density 1% low and 5% (45 cases); Young's modulus 18% low and 21% (29 cases); index 1% high and 3% (34 cases); dielectric constant κ 3% low and 37% (76 cases); Tauc gap 13% low and 23% (31 cases, and 1 with no value). Over amorphous materials of all sorts, they were 1% high and 2% for 50 bond lengths, and 1% high and 13% for 53 coordination numbers. No formation energy or thermal conductivity was compared.", "properties": {"density": {"bar": "met", "least_change_taken_as_resolved": "12%"}, "Young's modulus": {"bar": "missed, with an error in a change of 21% (23% among films), against a bar of 11% and 64% for predicting no change", "least_change_taken_as_resolved": "26%"}, "refractive index": {"bar": "missed, with an error in a change of 4.1% among films, against a bar of 3.5% and 19% for predicting no change", "least_change_taken_as_resolved": "7%"}, "dielectric constant κ": {"bar": "missed, with an error in a change of 37% (45% among films), against a bar of 15% and 90% for predicting no change", "least_change_taken_as_resolved": "57%"}, "Tauc gap": {"bar": "missed, with an error in a change of 23%, against a bar of 9% and 39% for predicting no change", "least_change_taken_as_resolved": "26%"}, "mean bond length": {"bar": "missed, with an error in a change of 2.7% among films, against a bar of 2% and 22% for predicting no change", "least_change_taken_as_resolved": "4%"}, "mean coordination number": {"bar": "missed, with an error in a change of 13% (15% among films), against a bar of 10% and 69% for predicting no change", "least_change_taken_as_resolved": "17%"}}}, "atoms_in_the_cell": {"Al": 24, "N": 28, "O": 28, "Si": 17}, "density_g_per_cm3": 2.973, "youngs_modulus_gpa": 175.883, "mean_coordination": 4.268, "mean_bond_length_angstrom": 1.811, "formation_energy_ev_per_atom": -2.069, "static_dielectric_constant": 8.389, "refractive_index": 1.836, "tauc_gap_ev": 4.686, "bulk_modulus_gpa": 118.427, "shear_modulus_gpa": 70.215, "electronic_dielectric_constant": 3.293, "hse06_gap_between_levels_at_gamma_ev": 4.376, "failures": [], "structure_from_the_learned_potential": {"cubic_cell_side_angstrom": 10.335, "positions_angstrom": {"Al": [[4.782, 0.85, 0.399], [6.557, 4.702, 0.877], [1.829, 0.662, 5.137], [2.125, 10.062, 2.015], [9.445, 3.651, 9.949], [5.548, 7.187, 0.017], [5.4, 9.915, 8.468], [6.816, 7.144, 3.008], [0.544, 9.24, 9.757], [7.078, 10.19, 3.37], [1.726, 5.316, 5.468], [4.951, 3.369, 2.882], [9.851, 5.373, 7.259], [1.104, 8.241, 6.685], [9.403, 1.051, 1.104], [0.511, 4.138, 2.395], [4.666, 5.333, 7.974], [4.35, 8.483, 2.126], [5.342, 3.272, 5.58], [3.178, 8.526, 10.013], [1.459, 5.797, 10.038], [8.553, 8.279, 7.977], [7.177, 6.661, 6.102], [7.836, 2.6, 3.38]], "N": [[8.149, 10.18, 7.774], [0.365, 4.699, 8.847], [7.482, 6.123, 4.398], [1.447, 7.686, 0.014], [5.084, 4.737, 4.374], [6.549, 0.189, 9.898], [4.866, 3.66, 7.265], [5.819, 5.675, 9.328], [7.794, 8.614, 3.006], [5.113, 6.672, 6.39], [7.955, 0.307, 4.977], [1.672, 2.224, 8.852], [7.546, 7.757, 9.474], [8.223, 6.119, 7.562], [0.905, 0.437, 0.718], [0.086, 2.89, 1.039], [9.003, 9.506, 0.68], [5.589, 9.553, 6.655], [1.324, 5.51, 1.535], [3.637, 9.86, 0.939], [8.094, 4.759, 10.161], [2.676, 0.532, 3.547], [4.533, 8.3, 8.747], [0.221, 1.605, 5.004], [3.022, 4.803, 9.286], [4.804, 2.152, 4.35], [4.29, 1.089, 8.759], [6.79, 3.813, 2.529]], "O": [[7.898, 8.269, 6.249], [5.303, 9.941, 3.306], [2.075, 9.834, 8.839], [2.75, 2.73, 0.829], [2.9, 6.277, 4.706], [9.81, 4.044, 6.138], [4.811, 1.727, 1.946], [2.629, 0.943, 6.619], [5.13, 3.077, 9.996], [4.456, 4.504, 1.547], [8.822, 1.82, 9.769], [2.143, 4.222, 6.774], [0.506, 9.529, 5.544], [0.654, 6.496, 6.348], [10.03, 10.046, 3.166], [3.975, 7.264, 0.808], [10.19, 7.53, 2.316], [1.195, 4.146, 4.172], [6.036, 8.655, 1.099], [9.386, 3.481, 3.472], [10.32, 8.461, 8.142], [2.871, 8.321, 6.581], [6.796, 2.149, 8.108], [7.956, 1.175, 2.356], [2.302, 8.283, 2.541], [6.522, 6.336, 1.484], [7.187, 3.347, 4.997], [5.028, 7.376, 3.548]], "Si": [[9.687, 0.172, 4.76], [4.302, 0.922, 3.396], [4.452, 8.22, 7.0], [5.243, 2.533, 8.412], [1.818, 3.871, 8.303], [1.346, 7.207, 1.729], [7.508, 5.979, 9.123], [7.259, 9.818, 6.335], [10.282, 3.231, 4.862], [6.788, 4.684, 4.044], [7.695, 1.026, 8.864], [2.632, 0.909, 8.203], [7.358, 9.078, 0.222], [1.382, 2.025, 0.257], [9.252, 8.826, 2.312], [3.759, 3.889, 0.247], [4.487, 6.293, 4.709]]}}, "structure_relaxed_by_dft": {"cubic_cell_side_angstrom": 10.316, "positions_angstrom": {"Al": [[4.774, 0.86, 0.399], [6.521, 4.689, 0.873], [1.821, 0.65, 5.134], [2.121, 10.056, 2.013], [9.425, 3.64, 9.935], [5.53, 7.174, 0.017], [5.392, 9.894, 8.457], [6.8, 7.138, 2.985], [0.528, 9.224, 9.739], [7.052, 10.172, 3.362], [1.717, 5.304, 5.452], [4.958, 3.358, 2.877], [9.83, 5.367, 7.248], [1.097, 8.22, 6.672], [9.39, 1.051, 1.114], [0.51, 4.129, 2.392], [4.663, 5.322, 7.953], [4.341, 8.479, 2.125], [5.35, 3.262, 5.57], [3.162, 8.516, 9.995], [1.456, 5.789, 10.021], [8.532, 8.239, 7.953], [7.161, 6.645, 6.081], [7.813, 2.585, 3.385]], "N": [[8.14, 10.155, 7.759], [0.364, 4.693, 8.836], [7.476, 6.12, 4.377], [1.439, 7.673, 0.018], [5.074, 4.723, 4.366], [6.54, 0.191, 9.884], [4.845, 3.652, 7.247], [5.8, 5.656, 9.317], [7.788, 8.601, 3.001], [5.106, 6.655, 6.374], [7.932, 0.319, 4.963], [1.66, 2.215, 8.831], [7.526, 7.74, 9.461], [8.202, 6.12, 7.55], [0.901, 0.433, 0.716], [0.079, 2.88, 1.041], [8.996, 9.482, 0.676], [5.574, 9.541, 6.645], [1.342, 5.495, 1.538], [3.626, 9.853, 0.933], [8.073, 4.741, 10.149], [2.662, 0.554, 3.54], [4.526, 8.28, 8.736], [0.219, 1.599, 5.025], [3.016, 4.801, 9.258], [4.861, 2.121, 4.343], [4.281, 1.082, 8.745], [6.789, 3.809, 2.522]], "O": [[7.869, 8.257, 6.227], [5.281, 9.911, 3.289], [2.066, 9.811, 8.828], [2.738, 2.744, 0.819], [2.883, 6.267, 4.681], [9.782, 4.047, 6.124], [4.796, 1.733, 1.943], [2.638, 0.938, 6.602], [5.121, 3.064, 9.977], [4.478, 4.499, 1.537], [8.812, 1.812, 9.747], [2.139, 4.209, 6.752], [0.511, 9.504, 5.531], [0.651, 6.483, 6.336], [10.008, 10.047, 3.156], [3.959, 7.254, 0.81], [10.189, 7.525, 2.325], [1.197, 4.129, 4.162], [6.016, 8.639, 1.101], [9.376, 3.453, 3.459], [10.298, 8.437, 8.123], [2.862, 8.299, 6.581], [6.778, 2.135, 8.086], [7.927, 1.171, 2.345], [2.315, 8.277, 2.545], [6.508, 6.326, 1.472], [7.186, 3.35, 4.994], [5.019, 7.365, 3.54]], "Si": [[9.663, 0.176, 4.756], [4.29, 0.924, 3.394], [4.445, 8.204, 6.987], [5.228, 2.526, 8.39], [1.811, 3.861, 8.283], [1.363, 7.189, 1.737], [7.492, 5.964, 9.117], [7.247, 9.81, 6.325], [10.261, 3.22, 4.859], [6.783, 4.68, 4.028], [7.687, 1.022, 8.844], [2.624, 0.903, 8.188], [7.349, 9.055, 0.23], [1.374, 2.021, 0.257], [9.244, 8.814, 2.309], [3.754, 3.898, 0.244], [4.47, 6.279, 4.692]]}}, "run_times": ["melt and quench on the learned potential PET-MAD-S 1.6, 6 runs (97 to 102 atoms): 4,398 to 5,297 s each on 4 vCPUs (Intel Xeon).", "r²SCAN+rVV10 relaxation in VASP, 6 runs (97 to 102 atoms): 125 to 350 s each on 16 vCPUs (AMD EPYC, Intel Xeon).", "r²SCAN response to a field in VASP, 4 runs (97 to 102 atoms): 560 to 841 s each on 16 vCPUs (AMD EPYC).", "r²SCAN+rVV10 force constants in VASP, 4 runs (97 to 102 atoms): 351 to 556 s each on 16 vCPUs (AMD EPYC, Intel Xeon).", "r²SCAN+rVV10 elastic constants in VASP, 6 runs (97 to 102 atoms): 404 to 989 s each on 16 vCPUs (AMD EPYC, Intel Xeon).", "HSE06 levels in VASP, 4 runs (97 to 102 atoms): 73 to 102 s each on 16 vCPUs (AMD EPYC, Intel Xeon).", "r²SCAN optical spectrum in VASP, 4 runs (97 to 102 atoms): 272 to 465 s each on 16 vCPUs (AMD EPYC, Intel Xeon)."]}